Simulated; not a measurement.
{"material": "amorphous InGaZnO₄", "defect": "C in place of Zn", "method": "These results are calculated by density functional theory, in the hybrid HSE06 unless a key names another functional. The film is modelled by 6 periodic cells, with no surface, which were chosen from 8 for a low energy and a wide gap. First the learned potential PET-MAD-S 1.6 quenched them from the melt at about 60 K/ps, with springs to keep hot anions from pairing. r²SCAN then aged each by keeping whichever of over 100 local disturbances lowered it, and r²SCAN+rVV10 relaxed it to zero stress. Plain r²SCAN then relaxed its atoms once more. Each site is a random Zn atom of a cell. The film only relaxes about the defect, and isn't melted or annealed with it, so an impurity that was there during growth may be bonded otherwise. Our plane-wave PAW DFT code relaxed each charge at fixed volume and spin, first in r²SCAN (500 eV) from distorted starts and from the neighbouring charges' structures, and then in HSE06 (450 eV) from the best of those, at the k-point (¼, ¼, ¼), with Γ too for the band edges. Spin–orbit coupling and zero-point motion are left out. Charged cells have Kumagai and Oba's correction, and vertical levels that of Gake et al., both in our own code, with the film's dielectric constants from perturbation theory in r²SCAN, at Γ in one to three of its cells.", "known_error": "In our tests, mostly on vacancies, H and main-group guests in oxides and nitrides, a site's thermodynamic level in HSE06 moved by 0.05 eV in VASP at the same structures (root mean square), by 0.2 in a cell four times as large, and by 0.2 with 60% more starts, which moved a mean of six sites by 0.1. Most hardly moved, and a few by 1 eV or more. Those starts moved HSE06's vertical levels by 0.4 eV, and formation energies in both HSE06 and r²SCAN by 0.2, apart from two sites in Si₃N₄. Where we compared them, HSE06's gaps of such cells lay from about 1.5 eV under measured ones (SiO₂ and AlN) to about 1 over (Nb₂O₅), so whether a level near an edge is in a real film's gap isn't settled.", "check_against_measurements": "In HSE06, eleven vertical levels in amorphous oxides were 0.9 eV from measured absorption, photoemission and detrapping energies (root mean square), which misses our bar of 0.6, though an absorption also has the attraction that these leave out. The error in a change was 1.2 eV, against 2.1 for predicting none. HSE06's thermodynamic levels in two silicate glasses failed against redox potentials in melts: under 80% of pairs were in order, and changes were worse than predicting none. A melt compensates each charge and these cells don't, and the errors follow the defect's charge, by about 1 eV for each unit.", "definitions": "A level is the Fermi level at which two relaxed charges are equal in energy, whatever barrier lies between them. A vertical level keeps the atoms of its first charge, and has no attraction between electron and hole. Each method's edges are its own highest filled and lowest empty levels of the same cell with nothing added. They can be tail states, and they and the film's own traps can lie on the miscoordinated atoms that a fast quench leaves. U is the level at which a charge gains an electron less that at which it loses one. It is given only at sites where every carrier is on or beside the defect, and the spin on the C changes in both steps with no bond between anions made or broken, so its mean needn't be the difference of the mean levels. A carrier counts as spread if under about half of it lies in a sphere of 15 atoms' volume. So small a cell can't hold a shallow, hydrogen-like state. A state with no unpaired electron is spin-restricted. Each method has its own state of each charge, which is the lowest that it found, except that one with a spread carrier has to be 0.7 eV lower to count, and one with a carrier trapped elsewhere 0.5 eV. Charges that weren't tried can be lower, as the film itself can trap further carriers. A bond is any contact within 0.45 Å of the covalent radii's sum that no third atom bridges at over 80°. Formation energies have the Fermi level at the method's own valence edge, and exchange atoms with graphite and hcp Zn. They leave out what the glass itself gained, where undoing the defect shows a gain. If the C held all the change, its formal valence would be the charge plus 2. An atom's spin or share is that in its Voronoi cell.", "charges_tried": ["+2", "+1", "0", "−1"], "site": "6 of 6", "place_angstrom": [8.26, 5.74, 8.96], "bonds_of_the_Zn_that_was_there_in_r2scan": "O at 1.92, O at 1.96, O at 2.02, O at 2.07 Å", "the_host_cells_atoms_by_number_of_bonds_in_r2scan": {"Ga": {"4": 10, "5": 4, "6": 1}, "In": {"5": 8, "6": 7}, "O": {"3": 29, "4": 31}, "Zn": {"3": 1, "4": 10, "5": 4}}, "structure_before_relaxing_made_from_the_r2scan_host": {"lattice_angstrom": [[10.852, 0.009, 0.116], [0.005, 11.096, 0.023], [0.115, 0.02, 10.898]], "positions_angstrom": {"Ga1": [1.98, 8.16, 0.97], "Ga2": [5.51, 4.21, 3.62], "Ga3": [10.78, 1.68, 2.45], "Ga4": [3.16, 4.22, 8.77], "Ga5": [2.85, 0.72, 4.8], "Ga6": [7.01, 8.14, 6.9], "Ga7": [9.15, 3.21, 10.74], "Ga8": [-0.01, 5.17, 2.72], "Ga9": [3.76, 7.09, 9.47], "Ga10": [5.55, 5.18, 7.57], "Ga11": [4.86, 7.73, 2.02], "Ga12": [4.9, 6.99, 5.09], "Ga13": [1.64, 10.48, 9.37], "Ga14": [3.97, 1.52, 7.95], "Ga15": [0.06, 2.41, 5.04], "In16": [0.74, 5.44, 10.12], "In17": [9.33, 0.13, 10.84], "In18": [3.83, 9.48, 6.91], "In19": [6.89, 8.58, 10.39], "In20": [1.81, 6.89, 6.87], "In21": [9.7, 8.4, 8.48], "In22": [9.42, 7.43, 0.89], "In23": [0.25, 2.29, 8.01], "In24": [10.63, 9.72, 3.07], "In25": [7.03, 9.74, 2.78], "In26": [8.84, 0.07, 5.67], "In27": [7.78, 1.88, 2.81], "In28": [2.65, 11.22, 1.82], "In29": [6.36, 1.34, 10.68], "In30": [6.59, 5.05, 0.94], "O31": [7.24, 0.03, 4.24], "O32": [2.4, 2.44, 8.46], "O33": [6.36, 2.83, 1.26], "O34": [9.89, 6.07, 4.13], "O35": [5.69, 9.21, 1.35], "O36": [6.45, 10.56, 9.72], "O37": [4.61, 5.48, 9.2], "O38": [4.25, 0.77, 0.54], "O39": [7.52, 0.29, 1.38], "O40": [4.84, 8.38, 10.06], "O41": [3.23, 7.75, 5.34], "O42": [2.32, 6.85, 10.66], "O43": [8.4, 1.73, 9.76], "O44": [2.53, 4.11, 10.57], "O45": [-0.14, 0.96, 6.41], "O46": [4.26, 1.05, 6.19], "O47": [8.71, 8.5, 2.8], "O48": [10.74, 3.49, 9.83], "O49": [7.59, 7.55, 8.59], "O50": [2.96, 8.03, 8.11], "O51": [9.97, 6.67, 9.68], "O52": [7.92, 4.44, 10.33], "O53": [2.38, 10.36, 5.8], "O54": [7.41, 1.24, 6.77], "O55": [4.79, 6.08, 1.21], "O56": [9.07, 9.21, 10.45], "O57": [1.63, 5.49, 5.31], "O58": [1.62, 2.02, 1.53], "O59": [10.26, 9.62, 5.09], "O60": [10.41, 0.04, 1.59], "O61": [4.02, 0.57, 3.37], "O62": [1.85, 5.41, 2.53], "O63": [0.33, 8.14, 1.71], "O64": [2.05, 2.44, 4.96], "O65": [2.31, 9.88, 11.06], "O66": [9.35, 2.55, 1.52], "O67": [4.03, 3.65, 2.54], "O68": [5.84, 9.59, 6.77], "O69": [3.09, 8.12, 2.42], "O70": [3.36, 10.88, 8.65], "O71": [6.24, 2.58, 4.07], "O72": [5.53, 6.85, 6.8], "O73": [7.85, 7.39, 5.49], "O74": [10.42, 3.55, 6.54], "O75": [10.58, 7.14, 6.85], "O76": [5.79, 7.75, 3.66], "O77": [4.19, 3.95, 7.16], "O78": [1.3, 11.23, 3.43], "O79": [8.48, 9.68, 7.24], "O80": [10.24, 5.44, 1.14], "O81": [9.61, 1.44, 4.08], "O82": [7.25, 4.56, 7.67], "O83": [7.41, 6.98, 0.69], "O84": [0.5, 0.83, 9.68], "O85": [4.46, 5.23, 4.71], "O86": [0.61, 9.52, 8.22], "O87": [7.01, 5.08, 3.0], "O88": [1.76, 5.32, 8.25], "O89": [5.48, 2.07, 8.86], "O90": [0.21, 3.41, 3.37], "Zn91": [6.93, 10.81, 7.91], "Zn92": [4.45, 10.25, 10.31], "Zn93": [3.23, 5.01, 1.14], "Zn94": [7.74, 6.73, 3.68], "Zn95": [10.51, 5.32, 5.87], "Zn96": [1.59, 2.38, 10.54], "Zn97": [7.19, 2.69, 8.01], "Zn98": [9.67, 7.8, 5.23], "Zn99": [2.2, 3.36, 3.05], "Zn100": [2.99, 4.13, 5.66], "Zn101": [5.96, 1.13, 5.34], "Zn102": [0.63, 10.22, 6.4], "Zn103": [4.82, 1.91, 2.2], "Zn104": [2.43, 6.71, 3.83], "C105": [8.26, 5.74, 8.96]}}, "gap_in_hse06_ev": 2.77, "gap_in_r2scan_ev": 1.54, "levels": [{"charges": "+2/+1", "above_valence_edge_in_hse06_ev": null, "below_conduction_edge_in_hse06_ev": null, "notes_on_hse06": ["Here there is no value, as a carrier is spread over the cell at charge +1."]}, {"charges": "+1/0", "above_valence_edge_in_hse06_ev": null, "below_conduction_edge_in_hse06_ev": null, "notes_on_hse06": ["Here there is no value, as a carrier is spread over the cell at charge +1."]}, {"charges": "0/−1", "above_valence_edge_in_hse06_ev": null, "below_conduction_edge_in_hse06_ev": null, "notes_on_hse06": ["Here there is no value, as a carrier is spread over the cell at charge −1."]}, {"charges": "+2/0", "above_valence_edge_in_hse06_ev": 3.37, "below_conduction_edge_in_hse06_ev": -0.6, "notes_on_hse06": ["Here it lies above the conduction edge, so charge 0 is at best metastable."]}], "vertical_levels": [{"from_charge": "0", "to_charge": "+1", "above_valence_edge_in_hse06_ev": 0.15, "below_conduction_edge_in_hse06_ev": 2.61}], "states_in_hse06": [{"charge": "+2", "unpaired_electrons": 0, "lowest_of_the_charges_tried_at_fermi_levels": "throughout the gap", "formation_energy_in_r2scan_ev": -1.15, "correction_included_in_hse06_ev": 0.34, "bonds_of_the_added_C": "O at 1.23, O at 1.28, O at 1.34 Å", "unpaired_electrons_tried_in_either_method": [0], "starts": {"HSE06": 1, "r²SCAN": 7}, "largest_force_ev_per_angstrom": 0.014, "relaxed_positions_of_atoms_that_moved_over_0.15_angstrom": {"Ga1": [1.86, 8.31, 0.83], "Ga2": [5.57, 4.21, 3.34], "Ga3": [10.84, 1.54, 2.5], "Ga4": [2.83, 4.12, 8.78], "Ga5": [2.98, 0.83, 4.93], "Ga6": [7.05, 8.03, 6.79], "Ga7": [9.01, 3.43, 10.71], "Ga9": [3.99, 7.24, 9.8], "Ga10": [5.46, 5.34, 7.87], "Ga11": [4.7, 8.1, 2.0], "Ga12": [4.78, 6.76, 5.12], "Ga13": [1.57, 10.55, 9.23], "In16": [0.68, 5.52, 10.26], "In17": [9.35, 0.43, 10.8], "In19": [6.94, 9.26, 10.89], "In20": [1.83, 6.88, 7.09], "In23": [-0.15, 2.3, 8.15], "In25": [7.0, 9.09, 3.64], "In27": [8.0, 1.44, 2.69], "In28": [2.68, 10.99, 1.93], "In29": [6.15, 1.67, 10.54], "In30": [6.4, 5.54, 0.57], "O31": [7.34, -0.07, 4.23], "O33": [7.03, 3.62, 0.08], "O34": [9.94, 5.94, 4.24], "O35": [6.02, 9.39, 1.87], "O36": [6.23, 10.77, 9.59], "O37": [5.14, 5.8, 9.6], "O39": [7.31, 0.67, 0.9], "O40": [4.84, 8.61, 10.64], "O41": [3.11, 7.57, 5.44], "O42": [2.48, 6.83, 10.82], "O43": [8.71, 2.02, 9.32], "O46": [4.36, 1.38, 6.13], "O47": [8.73, 8.24, 2.79], "O48": [10.8, 3.54, 10.03], "O49": [8.02, 6.72, 8.1], "O50": [3.28, 7.86, 8.21], "O51": [10.7, 7.38, 10.08], "O52": [8.88, 5.07, 9.28], "O55": [4.69, 6.34, 1.45], "O56": [8.98, 9.53, 10.35], "O57": [1.67, 5.35, 5.56], "O58": [1.64, 1.84, 1.51], "O60": [9.77, 0.03, 1.9], "O65": [2.16, 10.0, 10.89], "O66": [9.41, 2.42, 1.34], "O67": [4.12, 3.59, 2.3], "O68": [5.81, 9.47, 6.64], "O69": [3.02, 8.84, 2.18], "O71": [6.28, 2.43, 3.55], "O72": [5.65, 6.76, 6.74], "O73": [7.76, 7.63, 5.14], "O74": [10.27, 3.49, 6.57], "O76": [5.37, 7.79, 3.78], "O77": [4.03, 4.33, 7.4], "O78": [1.1, 11.18, 3.32], "O79": [8.33, 9.34, 7.38], "O80": [10.06, 5.44, 1.19], "O82": [7.22, 4.63, 7.86], "O83": [7.47, 7.22, 0.19], "O85": [4.59, 4.96, 4.71], "O86": [0.73, 9.48, 8.03], "O87": [6.96, 5.16, 2.68], "O88": [1.53, 5.32, 8.37], "O89": [5.42, 2.29, 8.72], "Zn91": [6.85, 10.68, 7.83], "Zn92": [4.31, 10.43, 10.23], "Zn93": [3.21, 5.17, 1.14], "Zn94": [8.1, 6.36, 3.58], "Zn95": [10.59, 5.27, 6.08], "Zn97": [7.31, 2.57, 8.01], "Zn99": [2.26, 3.25, 2.91], "Zn100": [3.09, 4.01, 5.69], "Zn101": [6.03, 1.19, 5.16], "Zn102": [0.7, 10.26, 6.26], "Zn103": [4.83, 1.74, 2.27], "Zn104": [2.22, 6.49, 4.07], "C105": [8.08, 5.49, 8.44]}}, {"charge": "+1", "unpaired_electrons": 1, "carriers": "some spread over the cell", "bonds_of_the_added_C": "O at 1.23, O at 1.28, O at 1.34 Å", "atoms_with_most_spin": [{"atom": "In26", "spin": 0.02, "from_the_added_atom_angstrom": 6.1, "bonds": "O at 2.11, O at 2.15, O at 2.16, O at 2.16, O at 2.18 Å"}], "other_minima": [{"uncorrected_energy_over_this_in_hse06_ev": 2.16, "unpaired_electrons": 1, "carriers": "on or beside the defect"}], "unpaired_electrons_tried_in_either_method": [1], "starts": {"HSE06": 3, "r²SCAN": 19}, "largest_force_ev_per_angstrom": 0.025, "relaxed_positions_of_atoms_that_moved_over_0.15_angstrom": {"Ga1": [1.86, 8.3, 0.82], "Ga2": [5.57, 4.21, 3.34], "Ga3": [10.83, 1.53, 2.5], "Ga4": [2.84, 4.13, 8.77], "Ga5": [2.99, 0.83, 4.92], "Ga6": [7.04, 8.04, 6.78], "Ga7": [9.02, 3.42, 10.72], "Ga9": [3.99, 7.24, 9.8], "Ga10": [5.45, 5.34, 7.85], "Ga11": [4.7, 8.1, 1.98], "Ga12": [4.76, 6.76, 5.1], "Ga13": [1.57, 10.54, 9.22], "In16": [0.68, 5.51, 10.25], "In17": [9.35, 0.42, 10.79], "In19": [6.94, 9.27, 10.89], "In20": [1.82, 6.89, 7.09], "In23": [-0.15, 2.3, 8.15], "In25": [7.0, 9.1, 3.64], "In27": [7.99, 1.43, 2.69], "In28": [2.68, 10.99, 1.92], "In29": [6.14, 1.67, 10.54], "In30": [6.4, 5.54, 0.56], "O33": [7.04, 3.62, 0.06], "O34": [9.93, 5.93, 4.23], "O35": [6.01, 9.4, 1.86], "O36": [6.22, 10.77, 9.58], "O37": [5.13, 5.8, 9.59], "O39": [7.32, 0.65, 0.88], "O40": [4.83, 8.61, 10.65], "O41": [3.1, 7.59, 5.44], "O42": [2.48, 6.82, 10.82], "O43": [8.72, 2.02, 9.32], "O46": [4.36, 1.39, 6.12], "O47": [8.72, 8.23, 2.77], "O48": [10.8, 3.53, 10.03], "O49": [8.01, 6.73, 8.09], "O50": [3.28, 7.86, 8.21], "O51": [10.7, 7.37, 10.07], "O52": [8.9, 5.07, 9.24], "O55": [4.69, 6.34, 1.43], "O56": [8.98, 9.52, 10.34], "O57": [1.66, 5.37, 5.54], "O58": [1.64, 1.85, 1.51], "O60": [9.78, 0.02, 1.88], "O65": [2.15, 9.99, 10.88], "O66": [9.41, 2.42, 1.34], "O67": [4.12, 3.6, 2.3], "O68": [5.81, 9.48, 6.62], "O69": [3.02, 8.83, 2.18], "O71": [6.28, 2.43, 3.55], "O72": [5.64, 6.76, 6.72], "O73": [7.76, 7.63, 5.14], "O74": [10.27, 3.49, 6.56], "O76": [5.36, 7.79, 3.77], "O77": [4.03, 4.33, 7.39], "O78": [1.1, 11.18, 3.32], "O79": [8.33, 9.35, 7.37], "O80": [10.05, 5.43, 1.18], "O82": [7.22, 4.64, 7.84], "O83": [7.47, 7.22, 0.17], "O85": [4.59, 4.96, 4.71], "O86": [0.73, 9.46, 8.02], "O87": [6.96, 5.16, 2.67], "O88": [1.53, 5.32, 8.37], "O89": [5.42, 2.3, 8.72], "Zn91": [6.84, 10.68, 7.81], "Zn92": [4.3, 10.42, 10.22], "Zn93": [3.21, 5.17, 1.14], "Zn94": [8.09, 6.36, 3.57], "Zn95": [10.59, 5.26, 6.07], "Zn97": [7.31, 2.58, 8.02], "Zn99": [2.25, 3.25, 2.91], "Zn101": [6.04, 1.2, 5.16], "Zn102": [0.71, 10.26, 6.25], "Zn103": [4.83, 1.74, 2.27], "Zn104": [2.19, 6.53, 4.05], "C105": [8.08, 5.5, 8.42]}}, {"charge": "0", "unpaired_electrons": 0, "carriers": "on or beside the defect", "bonds_of_the_added_C": "O at 1.26, O at 1.29, Zn at 1.94 Å", "other_minima": [{"uncorrected_energy_over_this_in_hse06_ev": -0.58, "unpaired_electrons": 0, "carriers": "some spread over the cell"}], "unpaired_electrons_tried_in_either_method": [0, 2], "starts": {"HSE06": 2, "r²SCAN": 24}, "largest_force_ev_per_angstrom": 0.048, "relaxed_positions_of_atoms_that_moved_over_0.15_angstrom": {"Ga5": [3.04, 0.81, 4.96], "Ga7": [8.98, 3.2, 10.78], "Ga10": [5.46, 5.33, 7.59], "Ga13": [1.68, 10.34, 9.29], "In17": [9.59, 0.08, 10.61], "In24": [10.43, 9.72, 3.0], "In25": [6.92, 9.76, 2.9], "In27": [7.95, 1.9, 2.95], "In30": [6.6, 5.23, 0.85], "O33": [6.97, 3.32, 0.43], "O39": [6.69, 0.77, 1.77], "O42": [2.4, 6.74, 10.78], "O43": [8.44, 1.61, 9.85], "O46": [4.38, 1.19, 6.23], "O48": [10.74, 3.36, 9.94], "O49": [7.56, 7.73, 8.59], "O51": [10.56, 7.12, 9.93], "O52": [8.48, 4.69, 9.49], "O60": [9.71, 0.13, 1.74], "O61": [3.9, 0.42, 3.41], "O66": [9.36, 2.68, 1.61], "O67": [4.2, 3.44, 2.39], "O78": [1.03, 11.2, 3.15], "O82": [7.29, 5.12, 7.7], "Zn97": [7.29, 2.43, 8.15], "Zn99": [2.28, 3.28, 2.92], "Zn101": [6.1, 1.18, 5.39], "Zn103": [4.99, 1.62, 2.38], "C105": [7.79, 4.26, 8.53]}}, {"charge": "−1", "unpaired_electrons": 1, "carriers": "some spread over the cell", "bonds_of_the_added_C": "O at 1.22, O at 1.29, O at 1.34 Å", "shortest_new_or_shortened_unbridged_contacts_between_the_films_cations": ["Ga8–In27 at 2.90 Å"], "atoms_with_most_spin": [{"atom": "In27", "spin": 0.04, "from_the_added_atom_angstrom": 5.9, "bonds": "O at 2.25, O at 2.37, O at 2.37, Ga at 2.90 Å"}], "other_minima": [{"uncorrected_energy_over_this_in_hse06_ev": 0.52, "unpaired_electrons": 1}], "unpaired_electrons_tried_in_either_method": [1], "starts": {"HSE06": 2, "r²SCAN": 23}, "largest_force_ev_per_angstrom": 0.013, "relaxed_positions_of_atoms_that_moved_over_0.15_angstrom": {"Ga1": [1.86, 8.37, 0.8], "Ga2": [5.37, 4.32, 3.58], "Ga3": [10.7, 1.38, 2.37], "Ga4": [3.23, 4.28, 8.93], "Ga5": [3.1, 0.84, 5.07], "Ga6": [7.01, 8.12, 6.71], "Ga7": [9.23, 3.51, 10.73], "Ga8": [-0.39, 4.69, 2.65], "Ga9": [3.92, 7.28, 9.54], "Ga10": [5.37, 5.39, 7.52], "Ga11": [4.78, 8.21, 2.11], "Ga12": [4.36, 6.93, 4.99], "Ga13": [1.52, 10.49, 9.1], "Ga14": [4.04, 1.64, 8.04], "Ga15": [0.1, 2.21, 5.01], "In17": [9.3, 0.32, 10.62], "In18": [3.93, 9.61, 7.04], "In19": [6.99, 8.92, 10.57], "In21": [9.81, 8.27, 8.51], "In23": [-0.33, 2.23, 8.02], "In24": [10.46, 9.47, 3.0], "In25": [7.46, 10.43, 2.61], "In26": [8.89, -0.08, 5.68], "In27": [8.17, 2.95, 3.08], "In29": [6.24, 1.7, 10.85], "In30": [6.38, 5.41, 0.78], "O31": [7.14, -0.32, 4.56], "O32": [2.55, 2.51, 8.64], "O33": [7.2, 3.64, 0.14], "O34": [10.37, 5.97, 4.14], "O35": [6.05, 9.4, 1.52], "O36": [7.15, 11.04, 10.02], "O37": [4.76, 5.64, 9.27], "O39": [6.89, 1.33, 1.91], "O40": [5.02, 8.7, 9.94], "O41": [2.64, 7.53, 5.09], "O42": [2.55, 6.97, 10.75], "O43": [8.74, 2.14, 9.32], "O44": [2.61, 4.22, 10.72], "O45": [-0.15, 0.78, 6.4], "O46": [4.48, 1.12, 6.32], "O47": [8.56, 8.33, 2.64], "O48": [10.9, 3.56, 9.78], "O49": [7.75, 6.84, 8.18], "O50": [3.17, 7.97, 8.01], "O51": [10.72, 7.22, 10.04], "O52": [8.9, 5.12, 8.98], "O53": [2.59, 10.3, 5.68], "O54": [7.56, 1.19, 6.86], "O55": [4.72, 6.55, 1.25], "O56": [9.08, 9.27, 10.3], "O57": [1.55, 5.19, 5.69], "O58": [1.58, 1.77, 1.27], "O59": [10.24, 9.4, 5.04], "O60": [9.39, -0.28, 1.78], "O61": [3.86, 0.68, 3.45], "O62": [1.64, 5.2, 2.38], "O63": [0.37, 7.97, 1.73], "O64": [2.01, 2.28, 5.27], "O65": [2.11, 9.98, 10.77], "O66": [9.59, 2.09, 0.99], "O67": [4.26, 3.56, 2.27], "O68": [5.92, 9.55, 7.16], "O69": [3.13, 9.0, 2.0], "O71": [6.22, 2.78, 4.2], "O72": [5.39, 6.93, 6.56], "O73": [7.82, 7.27, 5.35], "O74": [10.14, 3.33, 6.4], "O75": [10.49, 6.95, 6.92], "O76": [5.38, 7.84, 3.8], "O78": [0.95, 11.05, 2.99], "O79": [8.45, 9.39, 7.31], "O80": [9.94, 5.11, 0.98], "O82": [7.12, 4.72, 7.74], "O83": [7.5, 6.98, 0.16], "O84": [0.32, 0.73, 9.45], "O85": [4.22, 5.11, 4.71], "O86": [0.75, 9.34, 7.92], "O87": [6.73, 5.32, 2.86], "O88": [1.94, 5.47, 8.41], "O90": [0.42, 3.04, 3.25], "Zn91": [7.14, 10.79, 8.08], "Zn92": [4.19, 10.37, 10.31], "Zn93": [3.16, 5.45, 1.15], "Zn94": [7.25, 7.12, 3.54], "Zn95": [10.48, 5.12, 6.04], "Zn96": [1.57, 2.39, 10.38], "Zn98": [9.67, 7.55, 5.2], "Zn99": [2.28, 3.26, 2.39], "Zn100": [2.94, 3.93, 5.79], "Zn101": [6.21, 1.21, 5.4], "Zn102": [0.77, 10.12, 6.12], "Zn103": [5.15, 1.77, 2.64], "Zn104": [1.62, 6.21, 4.01], "C105": [7.97, 5.58, 8.33]}}]}